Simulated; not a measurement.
{"material": "amorphous Si₅₉H₃₂N₉ at 2.355 g/cm³", "family": "covalent amorphous films", "design": {"base": "Si", "second": "H", "second_percent": 32, "third": "N", "third_percent": 9, "fourth": null, "fourth_percent": 0, "packing": 105}, "nominal_atomic_percent": {"H": 32.0, "N": 9.0, "Si": 59.0}, "method": "One cell of this glass, which learned potentials quenched from the melt and DFT then relaxed. One cell's values scatter about the glass's. Springs hindered gas molecules from forming while it was hot, and where there is Si they also hinder any O from bonding to C or H. The density is an input. So fast a quench leaves far more dangling bonds than a real film has, and the composition may really crystallise or unmix. VASP then calculated the cells in r²SCAN+rVV10 at one k-point, without spin. A cell counts as relaxed if no force is over 0.15 eV/Å. A learned potential proposes how the ions follow a strain or a field, and directions in which it slides are pinned. That can leave one cell's modulus a fifth too high. The moduli are Voigt's averages, an upper bound. Neighbours are counted within 0.4 Å of the sum of their covalent radii but not across four-membered rings, and their means are over the atoms other than hydrogen. The mean bond length averages each kind of bond's median, and leaves out bonds to hydrogen. The formation energy is from the elements' crystals and molecules, whose runs had their own cutoff and k-meshes, with no correction. The electrons' responses are plain r²SCAN's. The spectrum is of independent electrons on a finer mesh, with the empty bands raised by HSE06's shift. The index is at 633 nm, from ε∞ in a finite field, with that spectrum's dispersion. A defect's absorption can pull a cell's index below √ε∞.", "check_against_measurements": {"summary": "Against measurements on deposited films, at their measured densities, this method's mean error, and its root-mean-square error in a change, were: Young's modulus 15% high and 31% (9 cases, and 4 with no value); index 31% high and 76% (10 cases, and 7 with no value); dielectric constant κ 4% low and 23% (13 cases, and 1 with no value). Over amorphous materials of all sorts, they were 1% high and 2% for 50 bond lengths, and 1% high and 13% for 53 coordination numbers. The index did no better than predicting no change. No formation energy or thermal conductivity was compared.", "properties": {"Young's modulus": {"bar": "missed, with an error in a change of 31%, against a bar of 22% and 143% for predicting no change", "least_change_taken_as_resolved": "37%"}, "dielectric constant κ": {"bar": "missed, with an error in a change of 23%, against a bar of 15% and 40% for predicting no change", "least_change_taken_as_resolved": "27%"}, "mean bond length": {"bar": "missed, with an error in a change of 2.7% among films, against a bar of 2% and 22% for predicting no change", "least_change_taken_as_resolved": "4%"}, "mean coordination number": {"bar": "missed, with an error in a change of 13% (15% among films), against a bar of 10% and 69% for predicting no change", "least_change_taken_as_resolved": "17%"}}, "failed": {"refractive index": "an error in a change of 76%, against a bar of 3.5% and 18% for predicting no change"}}, "atoms_in_the_cell": {"H": 42, "N": 12, "Si": 77}, "density_g_per_cm3": 2.355, "youngs_modulus_gpa": 102.098, "mean_coordination": 3.944, "mean_bond_length_angstrom": 2.185, "formation_energy_ev_per_atom": 0.041, "pressure_gpa": 7.844, "bulk_modulus_gpa": 80.884, "shear_modulus_gpa": 39.585, "hse06_gap_between_levels_at_gamma_ev": 0.451, "failures": ["It gave no response to a field. Its ε∞ was very uneven or far too large, as a level in the gap can make it, and is left out."], "structure_from_the_learned_potential": {"cubic_cell_side_angstrom": 11.872, "positions_angstrom": {"H": [[0.689, 2.221, 0.004], [3.792, 8.411, 2.959], [3.512, 7.681, 10.017], [6.474, 9.371, 6.892], [10.564, 10.792, 10.709], [11.06, 7.565, 5.391], [9.107, 2.076, 1.753], [9.558, 6.977, 10.18], [11.577, 7.724, 10.752], [3.974, 11.124, 4.568], [9.943, 9.463, 9.138], [11.125, 1.248, 10.535], [5.123, 6.593, 11.238], [3.304, 2.449, 5.693], [2.771, 6.004, 5.061], [4.925, 6.126, 1.682], [1.982, 7.267, 4.004], [1.627, 0.659, 11.161], [2.841, 8.951, 8.67], [5.296, 6.636, 3.748], [9.771, 9.31, 4.652], [8.256, 10.815, 11.262], [5.89, 7.938, 9.4], [1.361, 7.639, 8.119], [2.743, 10.58, 10.542], [7.767, 9.572, 4.564], [7.704, 9.352, 9.71], [10.478, 1.592, 3.565], [3.294, 0.225, 6.099], [1.412, 8.598, 10.393], [1.496, 11.696, 1.33], [1.221, 10.299, 9.197], [4.796, 9.255, 10.508], [4.902, 7.365, 7.057], [3.511, 5.646, 8.839], [9.734, 6.237, 7.04], [1.216, 7.35, 6.234], [2.856, 1.014, 0.999], [5.206, 5.816, 5.966], [2.461, 10.698, 7.185], [9.665, 8.925, 11.503], [3.338, 10.91, 2.402]], "N": [[5.868, 10.494, 2.818], [1.239, 6.826, 8.725], [8.255, 9.615, 1.708], [7.358, 0.385, 1.337], [3.093, 8.943, 0.515], [4.986, 11.168, 0.351], [2.171, 1.071, 3.479], [6.421, 11.554, 5.341], [7.447, 9.604, 7.129], [4.87, 1.155, 2.51], [5.358, 8.963, 5.019], [5.768, 8.54, 0.909]], "Si": [[11.42, 10.114, 6.656], [8.006, 6.894, 5.209], [7.816, 10.593, 5.62], [2.531, 4.863, 5.973], [5.331, 1.393, 7.938], [5.895, 3.309, 4.899], [6.686, 9.104, 2.239], [10.774, 0.031, 9.758], [2.696, 6.494, 9.751], [4.718, 4.518, 6.501], [3.178, 3.493, 11.497], [0.503, 3.404, 8.877], [6.56, 3.704, 1.07], [10.411, 3.252, 7.635], [3.358, 1.511, 6.823], [1.024, 5.347, 7.645], [0.516, 10.655, 0.95], [4.655, 9.498, 0.079], [4.74, 0.265, 10.812], [10.802, 0.113, 3.546], [10.589, 0.125, 1.235], [11.791, 5.664, 2.308], [11.178, 4.886, 4.397], [10.63, 4.234, 0.86], [1.915, 9.623, 11.31], [2.149, 5.918, 1.753], [5.128, 11.132, 8.813], [1.744, 5.295, 11.418], [7.946, 1.915, 0.843], [1.477, 2.562, 2.88], [6.803, 6.88, 8.895], [1.018, 3.507, 4.917], [2.753, 1.396, 10.55], [7.664, 3.938, 7.737], [0.386, 1.753, 6.247], [1.063, 9.916, 4.89], [5.14, 2.883, 2.712], [0.697, 9.216, 2.707], [6.23, 7.753, 4.063], [0.579, 11.33, 8.346], [5.335, 4.051, 10.854], [9.215, 8.384, 0.938], [1.724, 1.492, 8.415], [10.027, 1.963, 5.529], [10.338, 8.501, 8.069], [8.356, 6.079, 10.433], [5.725, 4.835, 8.622], [7.746, 4.623, 5.49], [2.186, 7.967, 5.298], [10.881, 7.742, 2.337], [6.457, 1.303, 5.939], [8.198, 7.905, 7.29], [11.694, 2.216, 1.207], [5.99, 2.039, 10.072], [11.396, 6.908, 9.525], [5.793, 11.81, 1.747], [8.566, 4.506, 1.905], [9.143, 4.056, 9.546], [8.49, 11.082, 0.831], [7.307, 10.428, 8.779], [1.063, 0.293, 4.53], [3.541, 9.872, 7.763], [8.008, 6.439, 0.816], [8.249, 2.076, 10.424], [8.332, 1.81, 7.145], [4.246, 8.381, 6.202], [11.456, 4.747, 10.568], [2.667, 8.191, 2.014], [3.257, 0.5, 2.318], [10.823, 5.315, 6.62], [9.966, 7.849, 4.421], [8.712, 0.398, 8.906], [3.163, 3.824, 1.953], [5.322, 10.59, 4.418], [5.76, 6.839, 0.681], [9.875, 11.525, 5.634], [9.255, 3.699, 4.069]]}}, "structure_relaxed_by_dft": {"cubic_cell_side_angstrom": 11.872, "positions_angstrom": {"H": [[0.7, 2.22, 0.013], [3.793, 8.395, 3.01], [3.519, 7.689, 9.974], [6.453, 9.336, 6.897], [10.547, 10.78, 10.711], [11.094, 7.55, 5.368], [9.099, 2.135, 1.63], [9.508, 6.976, 10.124], [11.586, 7.806, 10.779], [3.963, 11.14, 4.582], [9.911, 9.494, 9.139], [11.037, 1.252, 10.579], [5.146, 6.637, 11.201], [3.285, 2.489, 5.728], [2.731, 5.963, 4.967], [4.906, 6.067, 1.609], [1.883, 7.258, 3.985], [1.616, 0.647, 11.212], [2.812, 8.942, 8.679], [5.325, 6.655, 3.722], [9.781, 9.299, 4.64], [8.239, 10.848, 11.265], [5.894, 7.95, 9.39], [1.383, 7.686, 8.125], [2.741, 10.582, 10.558], [7.767, 9.541, 4.576], [7.662, 9.378, 9.751], [10.483, 1.529, 3.604], [3.328, 0.213, 6.078], [1.397, 8.629, 10.411], [1.531, 11.711, 1.309], [1.258, 10.367, 9.202], [4.819, 9.251, 10.526], [4.979, 7.367, 7.064], [3.493, 5.633, 8.826], [9.698, 6.12, 7.175], [1.198, 7.345, 6.259], [2.832, 1.042, 1.025], [5.179, 5.851, 5.88], [2.498, 10.686, 7.122], [9.712, 8.971, 11.524], [3.332, 10.919, 2.402]], "N": [[5.879, 10.515, 2.839], [1.253, 6.856, 8.713], [8.261, 9.636, 1.702], [7.362, 0.417, 1.356], [3.1, 8.944, 0.541], [5.009, 11.164, 0.355], [2.153, 1.075, 3.498], [6.438, 11.547, 5.356], [7.429, 9.575, 7.136], [4.857, 1.173, 2.497], [5.346, 8.955, 5.013], [5.766, 8.534, 0.958]], "Si": [[11.458, 10.112, 6.701], [8.029, 6.876, 5.223], [7.819, 10.565, 5.633], [2.491, 4.866, 5.947], [5.34, 1.386, 7.922], [5.886, 3.286, 4.913], [6.704, 9.128, 2.265], [10.743, 0.034, 9.767], [2.704, 6.489, 9.752], [4.69, 4.556, 6.448], [3.138, 3.511, 11.503], [0.681, 3.464, 8.964], [6.508, 3.707, 1.009], [10.613, 3.054, 7.714], [3.367, 1.494, 6.812], [1.017, 5.353, 7.652], [0.531, 10.673, 0.982], [4.668, 9.488, 0.102], [4.733, 0.262, 10.819], [10.815, 0.026, 3.566], [10.588, 0.139, 1.257], [11.778, 5.654, 2.354], [11.08, 4.869, 4.424], [10.628, 4.265, 0.858], [1.923, 9.63, 11.339], [2.137, 5.926, 1.788], [5.099, 11.126, 8.809], [1.716, 5.33, 11.433], [7.914, 1.935, 0.76], [1.466, 2.578, 2.888], [6.786, 6.866, 8.896], [0.962, 3.511, 4.9], [2.742, 1.388, 10.589], [7.692, 3.912, 7.74], [0.289, 1.761, 6.216], [1.133, 9.897, 4.942], [5.136, 2.902, 2.723], [0.723, 9.226, 2.737], [6.262, 7.762, 4.078], [0.581, 11.396, 8.374], [5.277, 4.068, 10.802], [9.229, 8.399, 0.941], [1.813, 1.508, 8.458], [10.025, 1.948, 5.297], [10.342, 8.509, 8.097], [8.339, 6.028, 10.407], [5.731, 4.825, 8.542], [7.733, 4.608, 5.487], [2.193, 7.889, 5.304], [10.9, 7.752, 2.338], [6.534, 1.302, 5.975], [8.212, 7.877, 7.312], [11.697, 2.237, 1.211], [5.963, 2.043, 10.07], [11.424, 6.961, 9.567], [5.796, 11.825, 1.759], [8.537, 4.534, 1.847], [9.196, 4.028, 9.511], [8.481, 11.107, 0.832], [7.281, 10.43, 8.78], [1.066, 0.275, 4.564], [3.529, 9.842, 7.758], [8.008, 6.469, 0.777], [8.221, 2.071, 10.343], [8.476, 1.829, 7.052], [4.262, 8.343, 6.208], [11.431, 4.768, 10.55], [2.686, 8.183, 2.044], [3.245, 0.51, 2.336], [10.769, 5.185, 6.688], [9.98, 7.837, 4.425], [8.706, 0.387, 8.828], [3.156, 3.837, 1.949], [5.317, 10.598, 4.438], [5.762, 6.839, 0.665], [9.887, 11.5, 5.683], [9.15, 3.688, 3.971]]}}, "run_times": ["melt and quenches on learned NEPs in LAMMPS, and an anneal on PET-MAD-S 1.6, 6 runs (128 to 132 atoms): 3,412 to 3,638 s each on 4 vCPUs (Intel Xeon).", "r²SCAN+rVV10 relaxation in VASP, 6 runs (128 to 132 atoms): 912 to 2,831 s each on 16 vCPUs (AMD EPYC, Intel Xeon).", "r²SCAN response to a field in VASP, 4 runs (128 to 132 atoms): 1,464 to 3,493 s each on 16 vCPUs (AMD EPYC).", "r²SCAN+rVV10 force constants in VASP, 4 runs (128 to 132 atoms): 523 to 1,881 s each on 16 vCPUs (AMD EPYC, Intel Xeon).", "r²SCAN+rVV10 elastic constants in VASP, 6 runs (128 to 132 atoms): 985 to 2,118 s each on 16 vCPUs (AMD EPYC, Intel Xeon).", "HSE06 levels in VASP, 4 runs (128 to 132 atoms): 97 to 185 s each on 16 vCPUs (AMD EPYC, Intel Xeon).", "r²SCAN optical spectrum in VASP, 4 runs (128 to 132 atoms): 594 to 781 s each on 16 vCPUs (AMD EPYC, Intel Xeon)."]}